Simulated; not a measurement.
{"formula": "AgVO2(IO3)2", "space_group": "Pccn", "property": "formation and cohesive energy", "units": {"formation energy": "eV per atom", "cohesive energy": "eV per atom"}, "notes": ["These energies are for 0 K, without zero-point motion, and without spin–orbit coupling unless their method names it.", "The starting structure is a measured one from the Crystallography Open Database, with 192 atoms in the primitive cell.", "The ground states with a U are in PBE+U (U = 2.4 eV on V).", "A method without structure_from relaxed the crystal itself. Its time sums all of its runs on this crystal, with any search of magnetic orders. A method with structure_from starts from that ground state, whose runs its time leaves out, and so does one with relaxed_again_from, which then relaxes the crystal by its own method. Runs on elements and free atoms, which many crystals share, are mostly left out too. Machines differ, so like runs' times can differ severalfold. K-points are counted before symmetry."], "caution": "Some of these results are doubtful; see the notes after them.", "calculated": {"the local density approximation": [{"method": "LDA", "program": "our DFT code", "notes": ["Its PAW files were made for PBE, and in tests two programs' LDA formation energies typically differed by 0.01 eV per atom, and by 0.02 in oxides."], "values": {"formation energy": -1.12}, "vCPU_hours": 12, "longest_run": "Our DFT code, LDA single point (192 atoms, 32 k-points): 6.6 min on 16 vCPUs (AMD EPYC)"}], "GGAs": [{"method": "BLYP", "program": "our DFT code", "caution": "Some of these results are doubtful; see the notes after them.", "values": {"formation energy": -0.824}, "vCPU_hours": 7.0, "longest_run": "Our DFT code, BLYP relaxation (192 atoms, 4 k-points, 13 steps): 6.9 min on 16 vCPUs (Intel Xeon)"}, {"method": "PBE", "program": "our DFT code", "values": {"formation energy": -0.825}, "vCPU_hours": 8.5, "longest_run": "Our DFT code, PBE single point (192 atoms, 4 k-points, spin-polarised): 7.4 min on 16 vCPUs (Intel Xeon)"}, {"method": "PBEsol", "program": "our DFT code", "values": {"formation energy": -0.899}, "vCPU_hours": 9.8, "longest_run": "Our DFT code, PBEsol single point with band energies (192 atoms, 12 k-points, bands at 53 k-points): 12 min on 16 vCPUs (AMD EPYC)"}, {"method": "revPBE", "program": "our DFT code", "caution": "Some of these results are doubtful; see the notes after them.", "values": {"formation energy": -0.695}, "vCPU_hours": 10, "longest_run": "Our DFT code, revPBE relaxation (192 atoms, 4 k-points, 18 steps): 8.7 min on 16 vCPUs (AMD EPYC)"}, {"method": "RPBE", "program": "our DFT code", "caution": "Some of these results are doubtful; see the notes after them.", "values": {"formation energy": -0.7}, "vCPU_hours": 13, "longest_run": "Our DFT code, RPBE relaxation (192 atoms, 4 k-points, 17 steps): 14 min on 16 vCPUs (AMD EPYC)"}], "GGAs with dispersion forces": [{"method": "PBE+D3", "program": "our DFT code", "values": {"formation energy": -0.857}, "vCPU_hours": 7.6, "longest_run": "Our DFT code, PBE+D3 relaxation (192 atoms, 4 k-points, 11 steps): 7.2 min on 16 vCPUs (AMD EPYC)"}, {"method": "revPBE+D3", "program": "our DFT code", "values": {"formation energy": -0.759}, "vCPU_hours": 8.3, "longest_run": "Our DFT code, revPBE+D3 relaxation (192 atoms, 4 k-points, 9 steps): 5.2 min on 16 vCPUs (Intel Xeon)"}], "meta-GGAs": [{"method": "r²SCAN", "program": "our DFT code", "values": {"formation energy": -0.916, "cohesive energy": 3.65}, "vCPU_hours": 6.9, "longest_run": "Our DFT code, r²SCAN single point (192 atoms, 4 k-points, spin-polarised): 6.9 min on 16 vCPUs (Intel Xeon)"}, {"method": "r²SCAN+D3", "program": "our DFT code", "values": {"formation energy": -0.935}, "vCPU_hours": 7.0, "longest_run": "Our DFT code, r²SCAN+D3 single point (192 atoms, 4 k-points, spin-polarised): 5.5 min on 16 vCPUs (AMD EPYC)"}, {"method": "r²SCAN+D4", "program": "our DFT code", "values": {"formation energy": -0.958}, "vCPU_hours": 10, "longest_run": "Our DFT code, r²SCAN+D4 single point with band energies (192 atoms, 4 k-points, bands at 20 k-points): 12 min on 16 vCPUs (Intel Xeon)"}, {"method": "r²SCAN+rVV10", "program": "our DFT code", "values": {"formation energy": -0.971, "cohesive energy": 3.79}, "vCPU_hours": 7.9, "longest_run": "Our DFT code, r²SCAN+rVV10 relaxation (192 atoms, 4 k-points, 9 steps): 4.6 min on 16 vCPUs (Intel Xeon)"}, {"method": "SCAN", "program": "VASP 6.6.1", "values": {"formation energy": -0.971}, "notes_on_the_results": {"notes": ["Its formation energy is from fcc Ag (space group Fm-3m), bcc V (space group Im-3m, ferromagnetic in SCAN, unlike the real metal), solid I₂ (space group Cmce) and O₂ molecules."]}}, {"method": "r²SCAN+rVV10, corrected for spin–orbit coupling", "program": "our DFT code", "structure_from": "r²SCAN+rVV10", "spin_orbit_shift_from": {"formation energy": "r²SCAN+rVV10+SOC in our DFT code"}, "values": {"formation energy": -0.959}, "vCPU_hours": 5.6, "longest_run": "Our DFT code, r²SCAN+rVV10+SOC single point with band energies (192 atoms, 4 k-points, bands at 9 k-points): 21 min on 16 vCPUs (AMD EPYC)"}, {"method": "r²SCAN, corrected for spin–orbit coupling", "program": "our DFT code", "structure_from": "r²SCAN", "spin_orbit_shift_from": {"formation energy": "r²SCAN+SOC in our DFT code"}, "values": {"formation energy": -0.904}, "vCPU_hours": 3.0, "longest_run": "Our DFT code, r²SCAN+SOC single point with band energies (192 atoms, 4 k-points, bands at 10 k-points): 11 min on 16 vCPUs (AMD EPYC)"}], "functionals with a Hubbard U": [{"method": "PBE+U", "program": "our DFT code", "is_fitted_to_such_measurements": true, "notes": ["The reference energies of O₂, F₂, Cl₂ and each metal with a U, and most values of U, were fitted to measured formation enthalpies, which may have included this crystal's."], "values": {"formation energy": -1.075}, "vCPU_hours": 9.9, "longest_run": "Our DFT code, PBE+U single point (192 atoms, 18 k-points): 11 min on 16 vCPUs (Intel Xeon)"}], "hybrid functionals": [{"method": "B3LYP", "program": "our DFT code", "caution": "Some of these results are doubtful; see the notes after them.", "values": {}, "vCPU_hours": 22, "longest_run": "Our DFT code, B3LYP relaxation (192 atoms, 2 k-points, 10 steps): 13 min on 32 vCPUs (AMD EPYC)"}, {"method": "HSE06", "program": "our DFT code", "values": {"formation energy": -0.787}, "vCPU_hours": 23, "longest_run": "Our DFT code, HSE06 relaxation (192 atoms, 2 k-points, 10 steps): 19 min on 32 vCPUs (AMD EPYC)", "notes_on_the_results": {"notes": ["Its formation energy is from fcc Ag (space group Fm-3m), bcc V (space group Im-3m, ferromagnetic in the lowest state that our search found in HSE06, unlike the real metal; the moments lower it by about 35 meV per atom), solid I₂ (space group Cmce) and O₂ molecules."]}}, {"method": "HSE06+D3", "program": "our DFT code", "values": {"formation energy": -0.798}, "vCPU_hours": 17, "longest_run": "Our DFT code, HSE06+D3 relaxation (192 atoms, 2 k-points, 11 steps): 13 min on 32 vCPUs (Intel Xeon)", "notes_on_the_results": {"notes": ["Its formation energy is from fcc Ag (space group Fm-3m), bcc V (space group Im-3m, ferromagnetic in the lowest state that our search found in HSE06+D3, unlike the real metal; the moments lower it by about 35 meV per atom), solid I₂ (space group Cmce) and O₂ molecules."]}}, {"method": "PBE0", "program": "our DFT code", "values": {}, "vCPU_hours": 14, "longest_run": "Our DFT code, PBE0 relaxation (192 atoms, 2 k-points, 10 steps): 10 min on 32 vCPUs (AMD EPYC)"}, {"method": "r²SCAN0", "program": "our DFT code", "values": {}, "vCPU_hours": 25, "longest_run": "Our DFT code, r²SCAN0 relaxation (192 atoms, 2 k-points, 10 steps): 25 min on 32 vCPUs (Intel Xeon)"}, {"method": "r²SCANh", "program": "our DFT code", "values": {}, "vCPU_hours": 16, "longest_run": "Our DFT code, r²SCANh relaxation (192 atoms, 2 k-points, 8 steps): 7.3 min on 32 vCPUs (AMD EPYC)"}, {"method": "HSE06, corrected for spin–orbit coupling", "program": "our DFT code", "structure_from": "HSE06", "spin_orbit_shift_from": {"formation energy": "r²SCAN+SOC in our DFT code"}, "values": {"formation energy": -0.776}, "vCPU_hours": 26, "longest_run": "Our DFT code, HSE06+SOC single point (192 atoms, 2 k-points): 42 min on 32 vCPUs (Intel Xeon)", "notes_on_the_results": {"notes": ["Its formation energy is from fcc Ag (space group Fm-3m), bcc V (space group Im-3m, ferromagnetic in the lowest state that our search found in HSE06, unlike the real metal; the moments lower it by about 35 meV per atom), solid I₂ (space group Cmce) and O₂ molecules."]}}]}, "without_a_value": [{"methods": ["revTPSS in VASP", "HSEsol in our DFT code", "AM05 in VASP", "BEEF-vdW in VASP", "vdW-DF2 in VASP", "rev-vdW-DF2 in VASP", "optB86b-vdW in VASP", "optB88-vdW in VASP", "vdW-DF-cx in VASP", "vdW-DF3-opt2 in VASP", "LAK in VASP", "PBEsol in VASP", "r²SCAN in VASP", "PBE in VASP"], "why": "It gave no result. It was stopped before it finished."}, {"methods": ["MS2 in VASP"], "why": "It gave no result. VASP ran short of memory or was stopped at our time limit for one cycle."}, {"methods": ["r²SCAN-L in VASP"], "why": "Our set-up doesn't run it."}, {"methods": ["OFR2 in VASP"], "why": "Our set-up doesn't run it."}, {"methods": ["rVV10 in VASP"], "why": "It gave no result. VASP was stopped at our time limit for one cycle."}, {"methods": ["r²SCAN in ABINIT"]}], "notes_on_the_results": {"notes_on_several_methods": [{"methods": ["BLYP", "revPBE", "RPBE", "B3LYP"], "note": "Its relaxation moved far from the starting structure, so its bonding may differ from the real crystal's."}]}}